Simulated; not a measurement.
{"formula": "Rb3SbS4", "space_group": "Pnma", "property": "orbital make-up of the electronic states", "method": {"name": "r²SCAN+rVV10, with Löwdin's projections of the states", "program": "our DFT code", "known_error": "In our tests on 61 crystals, our DFT code and VASP agreed within 0.05 eV on a centre and 1 point on a share nine times in ten, but another choice of orbitals often changes a share by 10 to 60% of itself, and typically moves a centre by 0.1 eV, or by 0.3 for an early metal's d and 0.7 for a metal's p."}, "notes": ["Our DFT code projects the states on free atoms' orbitals, made orthogonal by Löwdin's method, and our own script averages over energy, so counts and shares are approximate.", "A shell's centre is the mean energy of the middle 80% of its filled states, over all its element's atoms, and its marks are the means around their 10% and 90% points. Its count includes its share of the bonds, so a formally empty shell has one too.", "Energies are from the valence-band top, and states are counted down to −17 eV. A shell may have gaps between its marks, so its centre is a mean and needn't be a level. Weight in a distant band can pull a mark far out, and the centre too.", "The shares of the highest filled and the lowest empty state are means over any states that are degenerate with them. Those within 0.3 eV can differ, since a flatter band nearby can outweigh that state.", "The rest of the states lies in shells that aren't named, such as most elements' outer s, or in no orbital, as between the atoms. Most metals' empty p shells aren't projected on, so their neighbours' counts and shares take in part of that weight.", "These states are calculated without spin–orbit coupling, which would split Rb 4p and Sb 5p.", "The remaining notes are on the crystal's structure and ground state.", "The gap in r²SCAN+rVV10 is typically 20 to 30% too narrow, by our tests."], "caution": "The crystal's structure or ground state is in some doubt; see the notes after the results.", "structure": {"cell": {"a": 9.541, "b": 11.051, "c": 9.721}, "sites": [["Rb", "4c", 0.1408, 0.25, 0.0845], ["Rb", "8d", 0.0547, 0.5428, 0.2969], ["Sb", "4c", 0.2206, 0.25, 0.5188], ["S", "4c", -0.0014, 0.25, 0.4138], ["S", "4c", 0.191, 0.25, 0.7576], ["S", "8d", 0.159, 0.5743, 0.9583]], "relaxed_in": "r²SCAN+rVV10", "starting_structure": "a measured one from the Crystallography Open Database"}, "values": {"filled_shells": {"Rb 4p": {"electrons_per_atom": 6.0, "centre_eV": -9.87, "lower_mark_eV": -10.2, "upper_mark_eV": -9.6}, "Sb 5s": {"electrons_per_atom": 1.3, "centre_eV": -10.16, "lower_mark_eV": -13.4, "upper_mark_eV": -6.8}, "Sb 5p": {"electrons_per_atom": 2.5, "centre_eV": null, "lower_mark_eV": null, "upper_mark_eV": -3.0}, "S 3p": {"electrons_per_atom": 4.9, "centre_eV": -1.14, "lower_mark_eV": -3.8, "upper_mark_eV": -0.2}}, "shares_within_0.3_eV_of_the_valence_band_top_percent": {"S 3p": 97, "the rest": 3}, "shares_within_0.3_eV_of_the_conduction_band_bottom_percent": {"S 3p": 54, "Sb 5s": 25, "Sb 5p": 1, "the rest": 21}, "shares_of_the_highest_filled_state_percent": {"S 3p": 98, "the rest": 2}, "shares_of_the_lowest_empty_state_percent": {"S 3p": 45, "Sb 5s": 20, "the rest": 35}}, "ground_state": {"method": "r²SCAN+rVV10", "program": "our DFT code", "energy_above_hull_meV_per_atom": 0, "magnetic_order": "none"}, "notes_on_the_results": {"notes": ["Part of Sb 5p lies far down, among the s bands, which pull its lower mark down to −11.6 eV, and can pull its centre too, which comes out at −5.44 eV, so neither is given as a value.", "The highest energy at which Rb 4p holds most of the states is −9.50 eV, and the next band begins 2.35 eV above that.", "The remaining notes are on the crystal's structure and ground state.", "Only estimates put some other structures of this formula higher, so one may still be lower. They rest on stored DFT results in our DFT code's r²SCAN, shifted by a fit to the scale of our DFT code's r²SCAN+rVV10. Only the shift depends on structures that a learned potential relaxed."]}, "run_times": {"this_property": ["Our DFT code, r²SCAN+rVV10 single point with density of states (32 atoms, 3×3×3 k-mesh, 180-point k-mesh for the density of states): 92 s on 16 vCPUs (AMD EPYC)."]}}